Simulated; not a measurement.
{"formula": "Ba2Ag2CuZnF14", "space_group": "C2/c", "property": "band gap", "method": {"name": "HSE06, without phonons or spin–orbit coupling", "program": "dft", "known_error": "In our tests on 44 magnetic insulators of 3d metals, HSE06 missed the measured gap, mostly an edge of absorption, by 0.7 eV on average, and was usually too wide."}, "notes": ["Whether the gap is direct is judged in the zone of the magnetic cell, which is twice as large as the crystal's primitive cell and folds its bands.", "HSE06 can hold up moments and open a false gap in a compound of more than divalent copper that is really a metal.", "The remaining notes are on the crystal's structure and ground state.", "r²SCAN can choose the wrong magnetic order, or give one to a crystal that really has none."], "caution": "The crystal's structure or ground state is in some doubt; see the notes after the results.", "values": {"band_gap_eV": 0.5, "gap_type": "direct", "least_direct_gap_eV": 0.5}, "structure": {"cell": {"a": 13.837, "b": 5.232, "c": 15.014, "beta": 89.96}, "sites": [["Ag", "8f", 0.1125, 0.4803, 0.373], ["Ba", "8f", 0.1894, 0.4314, 0.1208], ["Cu", "4a", 0, 0, 0], ["Zn", "4e", 0, 0.945, 0.25], ["F", "8f", 0.019, 0.3685, 0.6692], ["F", "8f", 0.0411, 0.0931, 0.1156], ["F", "8f", 0.0725, 0.3066, 0.497], ["F", "8f", 0.1121, 0.1678, 0.2769], ["F", "8f", 0.1181, 0.1804, 0.9569], ["F", "8f", 0.1797, 0.3115, 0.7727], ["F", "8f", 0.2494, 0.0829, 0.5804]], "relaxed_in": "r²SCAN", "starting_structure": "a calculated one from the Materials Project"}, "ground_state": {"method": "r²SCAN", "program": "dft", "energy_above_hull_meV_per_atom": 57, "band_gap_eV": 0.16, "magnetic_order": "antiferromagnetic"}, "notes_on_the_results": {"notes": ["The remaining notes are on the crystal's structure and ground state.", "The crystal's relaxation moved far from the starting structure."]}, "run_times": {"this_property": ["HSE06 single point with band energies, 2 runs (80 atoms, 6 k-points, bands at 2 k-points, spin-polarised): 3.8 to 3.9 min each on 32 vCPUs (Intel Xeon).", "PBEsol+U single point, 2 runs (80 atoms, 4 k-points, spin-polarised): 16 to 17 s each on 16 vCPUs.", "PBEsol+U search for the lowest filling of the orbitals (80 atoms, 4 k-points, spin-polarised, light settings): 52 s on 16 vCPUs (Intel Xeon).", "Together these used 4.5 vCPU-hours."]}}